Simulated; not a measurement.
{"property": "adsorption energy", "adsorbate": "C6H6", "adsorbate_name": "benzene", "adsorbate_formula": "C6H6", "surface": "bare θ-TaN(0001), ending in Ta", "series": ["Adsorption of substituted benzenes on bare θ-TaN(0001), ending in Ta, changing the substituent", "Adsorption of aromatic rings on bare θ-TaN(0001), ending in Ta, changing the ring"], "definition": "The energy of the slab with one adsorbate, less those of the relaxed clean slab and the free adsorbate, so that a negative one means binding. It has no zero-point, thermal or spin–orbit term.", "method": "Plane-wave PAW DFT, with a dipole correction and Gaussian smearing of 0.2 eV, extrapolated to none. r²SCAN+rVV10 relaxed the slabs at a cutoff of 570 eV with a shifted 2×2 mesh, and their energies are single points with a shifted 3×3 mesh. rev-vdW-DF2 and vdW-DF2 each relaxed the lowest structure and its references again, with no search of its own (so a looser form may be lower in it) and with the slab scaled to its own lattice, at 510 eV (570 for vdW-DF2). The free adsorbate is in a box, at Γ with 0.01 eV of smearing, relaxed from a conformer that the learned potential OrbMol chose. The DFT code's cutoffs are the middle of a smooth edge, and its single points have its search for lower electronic states. The slab's runs have no spin.", "slab": "The slab was cut from the bulk crystal, with 7 atomic layers, and Ta outermost on both sides. The lowest 3 are held at the bulk's places. Its cell has 48 Ta and 36 N, and one adsorbate on one side, which is 1.12 per nm².", "search": "The learned potential PET-MAD with D3 and another learned potential proposed poses from 240 starts and 62 further moves. DFT took a few steps in 6 trials, and went on to relax 2. The search was for the whole molecule, and didn't look for its reactions, whose products may lie much lower. Starts were put in contact, so a barrier may lie between the gas and a structure here.", "known_errors": "Against 5 measured energies of small molecules on RuO₂, IrO₂ and TiN, r²SCAN+rVV10 failed our check. It missed them by 0.47 eV on average (41% of their mean), mostly binding too strongly. The other methods' errors in the energies were 31% in rev-vdW-DF2, 17% in vdW-DF2 and 36% in RPBE. Against the RPA on its own structures, on Cu, Ru, Mo and TiN, r²SCAN+rVV10 bound molecules more strongly by 0.42 eV on average (44%, in 38 cases), and atoms and radicals by 0.45 eV (12%, in 17). rev-vdW-DF2 did so by 21% and 13%. In 70 random cases, two searches that were at least as thorough as this one differed by over 0.05 eV in five (by up to 1.2 eV, or about 50%), and in a sixth only one of them found a minimum with the molecule whole. So a lower structure is missed in a few per cent or more. In 25 cases, 1.3 to 2 times the area moved the energy by 0.02 eV on average (1%), and 0.19 at most. On ten metallic faces two more held layers moved CO's and O's energies by 0.06 eV on average (2%), and by 0.13 at most.", "notes": ["θ-TaN has the structure of WC, and isn't the usual hexagonal phase, ε. Barrier films are mostly cubic or amorphous.", "The energies here count from a higher, metastable form."], "adsorption_energy_eV": {"r²SCAN+rVV10": -3.97, "rev-vdW-DF2": -3.22, "vdW-DF2": -0.43}, "agreement": "The 3 functionals agree on the sign. They span 3.54 eV, or 89% of r²SCAN+rVV10's value.", "log10_of_the_desorption_rate_per_s": {"about": "Only an estimate, which takes the binding energy for the barrier. Its prefactor of 1e16 per second is assumed, and could be off by two or three powers of ten. Each 0.1 eV of error in the energy is about another, and r²SCAN+rVV10 mostly binds too strongly, so the true rate is probably higher, and may lie outside the range. A reaction may come first.", "150 °C": {"r²SCAN+rVV10": -31, "range_over_the_functionals": [-31, 11]}, "300 °C": {"r²SCAN+rVV10": -19, "range_over_the_functionals": [-19, 12]}}, "in_r²SCAN+rVV10": {"geometry": {"about": "A bond here is a distance within 0.4 Å of the sum of two covalent radii, or 0.3 Å with H.", "binding": "6 of its C are each bonded to 3 Ta of the surface.", "bonds_to_the_surface": {"adsorbate C (which had bonds to 2 C and 1 H) to surface Ta (which had 3 N among its neighbours)": {"ang": [2.36, 2.36, 2.36, 2.44, 2.44, 2.45, 2.45, 2.45, 2.45, 2.45, 2.45, 2.45, 2.48, 2.48, 2.49, 2.49, 2.49, 2.49], "bond_index_ICOBI": [0.23, 0.23, 0.23, 0.31, 0.31, 0.3, 0.3, 0.3, 0.3, 0.13, 0.13, 0.13, 0.31, 0.31, 0.31, 0.31, 0.31, 0.31]}}, "height_of_its_lowest_C_over_the_outermost_Ta_ang": 1.7, "its_most_changed_bonds_free_and_adsorbed_ang": {"C–C": [[1.39, 1.543], [1.39, 1.543], [1.39, 1.542], [1.39, 1.542]]}, "largest_move_in_the_slab_but_for_H_ang": {"Ta": 0.09}, "shortest_distance_to_its_periodic_images_ang": 5.58}, "parts_of_the_energy_eV": {"straining_the_slab": 0.23, "straining_the_adsorbate": 5.96, "between_its_periodic_images_without_the_slab": 0.02, "joining_the_two_in_those_shapes": -10.18}, "rVV10's_term_within_the_whole_eV": -0.77, "bader_charges_e": {"net_on_the_adsorbate's_atoms": -2.62, "at_its_closest_bonds_before_and_after": {"adsorbate C (which had bonds to 2 C and 1 H)": [-0.01, -0.57], "surface Ta (which had 3 N among its neighbours)": [0.79, 1.6]}}, "dipole_of_the_free_adsorbate_debye": 0.0, "work_function_clean_and_covered_eV": [5.23, 3.55], "d_band_centre_of_the_clean_site_from_the_fermi_level_eV": {"Ta": 1.42}, "other_relaxed_structures": [{"binding": "3 of its C are each bonded to 1 Ta of the surface; 3 of its C are each bonded to 3 Ta of the surface; 2 of its H are each bonded to 1 Ta of the surface.", "closest_bonds": ["adsorbate C (which had bonds to 2 C and 1 H) to surface Ta (which had 3 N among its neighbours), 2.12 Å", "adsorbate C (which had bonds to 2 C and 1 H) to surface Ta (which had 3 N among its neighbours), 2.12 Å"], "energy_from_the_same_zero_eV": -3.82}], "structure": {"about": "In Å, from the slab's nearest atom, with z along the outward normal.", "cell_ang": [[10.15, 0.0, 0.0], [-5.075, 8.79, 0.0], [0.0, 0.0, 30.0]], "adsorbate": ["C 1.55 0.00 1.90", "C 0.76 -1.32 1.80", "C -0.78 -1.35 1.90", "C -1.52 0.00 1.80", "C -0.78 1.35 1.90", "C 0.76 1.32 1.80", "H 2.20 0.00 2.76", "H 1.19 -2.05 2.48", "H -1.10 -1.91 2.77", "H -2.37 0.00 2.48", "H -1.10 1.91 2.76", "H 1.19 2.06 2.47"], "nearest_atoms_of_the_slab": ["Ta 0.00 0.00 0.00", "Ta -0.02 -2.92 0.12", "Ta -2.51 -1.48 0.12", "Ta 2.54 -1.44 0.12", "Ta -2.52 1.48 0.12", "Ta 2.54 1.44 0.12", "Ta -0.02 2.92 0.12", "N 0.84 1.46 -1.37", "N 0.84 -1.46 -1.37", "N -1.69 0.00 -1.37", "Ta 2.51 4.34 0.07", "Ta -5.02 0.00 0.07", "Ta 2.51 -4.34 0.07", "N -1.70 -2.95 -1.35", "N -1.70 2.95 -1.35", "N 3.41 0.00 -1.35"]}}, "as_the_other_functionals_relaxed_it": {"rev-vdW-DF2": {"lattice_longer_by_percent": 0.3, "bond_from_its_C_to_Ta_ang": 2.36}, "vdW-DF2": {"lattice_longer_by_percent": 2.7, "bond_from_its_C_to_Ta_ang": 2.46}}, "orbital_levels_from_the_vacuum_eV": {"about": "An empty level within 1.2 eV of the vacuum is left out.", "r²SCAN+rVV10": {"free_adsorbate": {"highest_filled": -6.51}}}, "runs_below": "They are those on the slab with its adsorbate, and any that ran out of memory. The references' had like inputs, and are left out with their warnings. The first steps were stopped after six on purpose, which the DFT code can call a failure.", "run_times": ["relaxations with a learned potential, and not DFT (96 atoms): 25 s on one shared H100.", "search for poses with the learned potential PET-MAD-S 1.6.0 and D3 (96 atoms): 562 s on 16 vCPUs (Intel Xeon).", "r²SCAN+rVV10 first steps from several poses in the DFT code, 2 runs (96 atoms): 723 to 1,321 s each on 8 vCPUs (AMD EPYC, Intel Xeon).", "run in the DFT code that needed more memory, 2 runs: 762 to 1,430 s each on 8 vCPUs (AMD EPYC, Intel Xeon).", "r²SCAN+rVV10 single point (96 atoms): 675 s on 16 vCPUs (AMD EPYC).", "r²SCAN+rVV10 single point (96 atoms): 1,166 s on 8 vCPUs (Intel Xeon).", "rev-vdW-DF2 relaxation (96 atoms): 148 s on 8 vCPUs (AMD EPYC).", "rev-vdW-DF2 single point (96 atoms): 188 s on 8 vCPUs (Intel Xeon).", "vdW-DF2 relaxation (96 atoms): 322 s on 8 vCPUs (AMD EPYC).", "vdW-DF2 single point (96 atoms): 243 s on 8 vCPUs (AMD EPYC)."]}